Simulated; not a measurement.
{"formula": "RbLa2AgS4", "space_group": "Cmcm", "property": "Bader charges", "method": {"name": "r²SCAN+rVV10, with Bader's analysis of the density", "program": "our DFT code", "known_error": "In our tests on over 100 crystals, our DFT code's and VASP's mean charges of an element differed by 0.01 e in the median, and by about 0.3 e at most, in perchlorates, where our DFT code's match a calculation with all the electrons."}, "notes": ["Sites are numbered by element in the order of the structure's list, and are given only where an element's atoms differ by 0.05 e or more.", "A Bader charge is not an oxidation state: in a salt it's usually smaller, and in an alloy it also counts how the atoms share the space.", "Our own script averages the atoms' charges, and gives any maximum of the density on a bond between two like atoms of a non-metal or metalloid to those atoms.", "The remaining notes are on the crystal's structure and ground state.", "r²SCAN+rVV10 puts Cu's and Ag's filled d levels too high, so such a compound's gap is typically 0.6 to 1.1 eV too narrow, and can close."], "structure": {"cell": {"a": 4.242, "b": 14.152, "c": 14.507}, "sites": [["Rb", "4c", 0, 0.1127, 0.25], ["Ag", "4c", 0, 0.8388, 0.25], ["La", "8f", 0, 0.3675, 0.0634], ["S", "4a", 0, 0, 0], ["S", "4c", 0, 0.4373, 0.25], ["S", "8f", 0, 0.2626, 0.6063]], "relaxed_in": "r²SCAN+rVV10", "starting_structure": "a calculated one from the Alexandria database"}, "values": {"mean_charges_e": {"Rb": 0.82, "Ag": 0.27, "La": 1.91, "S": -1.23}, "charges_of_unlike_sites_e": {"S1": -1.36, "S2": -1.12, "S3": -1.22}, "mean_basin_volumes_Å3": {"Rb": 27.2, "Ag": 20.4, "La": 21.3, "S": 31.9}}, "ground_state": {"method": "r²SCAN+rVV10", "program": "our DFT code", "energy_above_hull_meV_per_atom": 3, "magnetic_order": "none"}, "run_times": {"this_property": ["Our DFT code, r²SCAN+rVV10 single point with Bader charges (16 atoms, 96 k-points): 14 s on 16 vCPUs (AMD EPYC)."]}}